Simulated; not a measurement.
{"formula": "Sr6CaH12", "space_group": "R-3", "property": "relaxed structure and formation energy", "method": {"name": "r²SCAN", "program": "dft", "known_error": "On compounds other than oxides and halides in our tests, it missed measured formation enthalpies by 0.06 eV per atom and volumes by 1.6% on average. Its competing phases and elements may have used any of our builds. Put on one zero, their energies agreed within 0.13 meV per atom in nine of ten, but about one magnetic run in fifty ended in another state."}, "notes": ["A learned potential took the relaxation's first steps, and DFT finished it. No distortion of lower symmetry was looked for, except any that an order of spins or orbitals brings, so the crystal may be unstable against one.", "The hull is built from a list of measured and predicted phases of these elements, in the same method. Most of those were relaxed by a learned potential and then loosely by DFT, which in a few left the potential's cell as it was.", "The states at the Fermi level are averaged over about 0.1 eV.", "The formation energy leaves out zero-point energy, which matters with so much hydrogen.", "A label such as H1 counts that element's sites, in the structure's order.", "The formation energy is relative to fcc Sr (ferromagnetic in r²SCAN, unlike the real metal; the moments lower that metal by about 8 meV per Sr atom), fcc Ca and H₂ molecules.", "Our list of phases has no other structure of this formula, so none was compared."], "caution": "Some of these results are doubtful; see the notes after them.", "structure": {"cell": {"a": 10.827, "c": 10.088}, "sites": [["Sr", "18f", 0.0522, 0.25, 0.6563], ["Ca", "3a", 0, 0, 0], ["H", "18f", 0.0439, 0.2393, 0.4087], ["H", "18f", 0.045, 0.2148, 0.9042]], "relaxed_in": "r²SCAN", "before_relaxation": {"source": "a calculated one from the Alexandria database", "space_group": "R-3", "cell": {"a": 10.759, "c": 10.03}, "sites": [["Sr", "18f", 0.0508, 0.2575, 0.6562], ["Ca", "3a", 0, 0, 0], ["H", "18f", 0.0412, 0.2255, 0.4046], ["H", "18f", 0.0461, 0.2113, 0.8996]]}}, "values": {"formation_energy_eV_per_atom": -0.568, "energy_above_hull_meV_per_atom": 60, "cohesive_energy_eV_per_atom": 2.72, "band_gap_eV": 0.0, "states_at_fermi_level_per_eV_per_atom": 0.22, "unenhanced_sommerfeld_coefficient_mJ_per_K2_per_mol_of_atoms": 0.52, "density_g_per_cm3": 2.81, "volume_Å3_per_atom": 17.97, "magnetic_order": "ferromagnetic", "kind_of_order_is_decided_in_this_method": true, "net_moment_μB_per_formula_unit": 1.33, "dimensions_of_bonding": 3, "is_polar": false, "nearest_neighbours_Å": {"Ca–H": 2.33, "Sr–H": 2.46}, "neighbours": {"Sr": "7 H at 2.46 to 2.62 Å", "Ca": "6 H at 2.33 Å", "H1": "4 Sr at 2.46 to 2.57 Å", "H2": "1 Ca at 2.33 Å and 3 Sr (1 at 2.52, 1 at 2.55 and 1 at 2.62 Å)"}, "shortest_distances_of_other_pairs_Å": {"Sr–Ca": 3.99, "Sr–Sr": 3.99}, "lowest_mixture_of_other_formulas": [{"formula": "SrH2", "space_group": "Pnma", "share_of_atoms": 0.789, "formation_energy_eV_per_atom": -0.661, "structure_is_from": "the Materials Project"}, {"formula": "CaH2", "space_group": "Pnma", "share_of_atoms": 0.158, "formation_energy_eV_per_atom": -0.673, "structure_is_from": "the Materials Project"}, {"formula": "Sr", "share_of_atoms": 0.053}], "energy_above_that_mixture_meV_per_atom": 60}, "notes_on_the_results": {"notes": ["Through its 7 H, Sr shares edges with 8 Sr and 1 Ca, and corners with 2 Sr and 1 Ca. Through its 6 H, Ca shares edges with 6 Sr, and corners with 6 Sr.", "Without a learned potential's first steps, DFT ends in a similar structure, which isn't clearly lower.", "DFT often gives a metal weak moments that the real one lacks, so this one's may not be real.", "Its Fermi level lies about 0.6 eV above a gap of about 2.3 eV, with 2 electrons between them for every 19 atoms."]}, "run_times": {"relaxation_and_ground_state": ["The learned potential PET-MAD, first guess at the structure, which DFT may not use (19 atoms): 18 s on 4 vCPUs (AMD EPYC).", "r²SCAN single point, 7 runs: from 9 s (19 atoms, 100 k-points, light settings) to 59 s (38 atoms, 50 k-points, spin-polarised, light settings) on 4 vCPUs (Intel Xeon), summing to 2.4 min.", "r²SCAN single point, 4 runs (spin-polarised): from 8 s (19 atoms, 100 k-points, light settings) to 21 s (38 atoms, 64 k-points, light settings) on 16 vCPUs (AMD EPYC), summing to 54 s.", "r²SCAN single point, 2 runs (19 atoms, 275 k-points): 3 s each on one H100 GPU.", "r²SCAN relaxation, 2 runs (19 atoms, 128 k-points): 12 s (5 steps) and 18 s (spin-polarised, 9 steps) on 16 vCPUs (AMD EPYC).", "r²SCAN relaxation (19 atoms, 54 k-points, 3 steps): 11 s on 4 vCPUs (Intel Xeon 6975P-C).", "r²SCAN relaxation (19 atoms, 128 k-points, 6 steps): 4 s on one H100 GPU.", "r²SCAN single point with band energies (19 atoms, 275 k-points, bands at 136 k-points, spin-polarised): 4 s on one H100 GPU.", "Together these used 34 vCPU-minutes and 13 s of an H100."]}}